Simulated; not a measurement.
{"material": "amorphous SiO₂/largely crystalline HfO₂ with an oxide layer of 50% Mg and 50% Rb", "family": "dipole layers between amorphous silica and largely crystalline hafnia", "design": {"dopant": "Rb", "codopant": "Mg", "share": 50}, "added_cations_1e14_per_cm2": {"Mg": 3.63, "Rb": 3.63}, "method": "Learned potentials made this structure. NEP89 quenched the two films, and PET-MAD relaxed them, and then, with every mass set to 25 u, melted the middle of the stack at 5000 K, held it at 3200 K for 4.5 ps, cooled it to 1400 K in 9 ps and then to 100 K, and relaxed it. r²SCAN at 500 eV (PAW, Γ point, dipole correction) then relaxed it for up to 12 steps, towards 0.12 eV/Å. Atoms tagged 0 stayed where the potentials put them, and those tagged 2 moved as one body. The undoped stacks' and crystalline oxides' values were calculated beforehand in the DFT code, with the same PAW files. A threshold shift is the vacuum step of a blank, which is the same stack with a layer of HfO₂, less this stack's.", "check_against_measurements": "This method missed its check: for six elements, differences between mean shifts were 0.32 V off, where 0.25 was allowed and predicting no change gives 0.44. That supports a large change's direction, and not its size. The other quantities are unchecked. No measured shift was compared for Rb.", "limits": "There is no silicon channel, gate metal or fixed charge, and the layer was put at the interface by hand. The potentials have no explicit long-range electrostatics. PET-MAD's energies favour large dipoles more than r²SCAN's do, so it probably exaggerates differences between layers. The slab's free faces can set its gap. The melt's height is fixed by an assumed volume for each oxide, which the added thickness mostly repeats.", "note": "This is one small glass. Its step scatters from glass to glass by 0.6 to 1.2 V, depending on the layer, so only the mean of many is a prediction. A state's shares are as the DFT code divides it among the atoms, and another division would give other shares.", "zero_of_the_shifts": "The blank only adds HfO₂ to HfO₂, which should shift nothing, yet its vacuum step lies 0.26 ± 0.05 V from that of the stack with no layer, for an unknown cause. So the zero of these shifts is unsure by about that much, and those from the blank were mostly more negative than the measured ones.", "threshold_shift_of_all_cells_V": {"mean": -1.329, "standard_error": 0.092, "cells": 126, "mean_from_the_stack_with_no_layer": -1.071}, "r2SCAN": {"vacuum_step_hafnia_less_silica_eV": -1.03, "slab_gap_eV": 3.42, "highest_filled_state_shares": {"O": 0.94, "Si": 0.05, "Hf": 0.0, "Rb": 0.01, "Mg": 0.0}, "lowest_empty_state_shares": {"O": 0.39, "Si": 0.0, "Hf": 0.61, "Rb": 0.0, "Mg": 0.0}, "threshold_shift_V": -0.596, "largest_force_left_eV_per_angstrom": 0.07, "dopants": {"Mg": {"effective_coordination_number": 4.13, "oxygen_bond_angstrom": 2.01, "share_of_its_oxygens_on_Si": 0.33, "share_of_its_oxygens_on_Hf": 0.67}, "Rb": {"effective_coordination_number": 6.19, "oxygen_bond_angstrom": 2.935, "share_of_its_oxygens_on_Si": 0.68, "share_of_its_oxygens_on_Hf": 0.36}}, "Si_O_Si_bridges": 45, "oxygens_on_one_Si": 6, "O_O_bonds": 0}, "structure_from_the_learned_potentials": {"cell_angstrom": [10.5, 10.5, 29.0], "elements": "O O O Si O Si Si Si O O O O O O Si O Si Si O O O O O O Si O Si O O Si Si Si O Si O O O Si Si O O O O O O O O Si O O O Si O Si O O O O O O Si O Si O Si O Si O Si O Si O O O O O O O Hf O O O O O O Hf Hf Hf O Hf O Hf O O Hf O O O O O O O O O O Hf O O Hf O O O O Hf O Hf Hf O O O O Hf O Hf O O Hf O O O Hf Hf O O Hf Hf Hf Hf O Hf Hf O O Hf Rb Mg O Mg Rb O O Rb O O Mg O Rb Mg", "tags": "10100011111111100111100011000101010111110011101110101110000000100111000011211211212212221111122212121121122211221111222221211221111121222221222111111111111111", "positions_angstrom": [[5.964, 7.369, 11.511], [4.009, 0.845, 5.938], [1.388, 1.753, 12.142], [4.506, 9.771, 6.053], [3.148, 3.468, 6.406], [2.521, 4.906, 7.002], [2.921, 4.987, 9.928], [9.068, 2.962, 9.44], [5.071, 9.4, 12.904], [7.346, 4.566, 12.131], [9.87, 3.807, 15.993], [10.172, 9.073, 12.817], [10.137, 2.937, 10.663], [7.759, 6.888, 13.423], [2.708, 0.795, 12.193], [4.399, 2.02, 8.298], [7.486, 9.611, 6.245], [4.118, 2.317, 9.943], [2.123, 9.776, 11.997], [3.649, 1.062, 10.855], [7.532, 9.52, 12.243], [7.993, 0.663, 6.104], [10.472, 0.589, 6.488], [8.596, 8.468, 5.83], [6.037, 8.998, 11.712], [6.411, 5.226, 9.838], [9.773, 7.464, 6.386], [3.448, 8.718, 5.342], [9.188, 4.302, 8.516], [1.303, 8.768, 12.98], [3.411, 1.947, 7.001], [6.678, 3.959, 10.778], [0.634, 7.739, 5.497], [10.308, 1.991, 12.005], [2.069, 1.305, 7.659], [1.389, 7.16, 12.568], [9.608, 6.126, 11.503], [9.063, 9.629, 11.742], [8.49, 5.73, 12.694], [7.647, 2.873, 10.156], [2.666, 6.396, 6.294], [0.243, 10.16, 8.884], [9.035, 8.896, 10.287], [2.921, 3.39, 10.102], [9.413, 4.902, 13.749], [9.349, 5.873, 6.314], [5.865, 9.63, 10.15], [0.639, 6.586, 11.221], [0.825, 7.832, 10.194], [8.902, 1.745, 8.382], [5.32, 3.04, 10.834], [9.834, 4.478, 7.027], [1.482, 5.405, 10.511], [9.112, 3.534, 14.574], [9.414, 0.696, 11.596], [1.863, 9.152, 7.182], [10.144, 7.732, 7.963], [6.03, 9.548, 5.472], [9.42, 3.087, 6.222], [0.948, 4.583, 7.176], [9.185, 1.55, 6.782], [3.348, 5.159, 8.36], [5.496, 6.486, 10.255], [7.209, 9.273, 7.808], [2.166, 7.961, 6.068], [3.456, 1.073, 13.603], [10.288, 8.657, 9.29], [9.759, 2.444, 13.473], [1.078, 0.036, 7.544], [4.611, 9.432, 7.651], [5.838, 8.989, 8.606], [5.655, 7.423, 8.994], [8.243, 2.159, 17.76], [4.51, 8.101, 15.914], [1.67, 4.269, 23.605], [5.573, 2.51, 18.047], [8.375, 7.707, 19.772], [4.108, 0.76, 23.655], [9.639, 0.773, 18.458], [8.274, 4.145, 19.46], [1.705, 2.522, 21.649], [0.53, 0.79, 20.087], [1.668, 0.769, 23.602], [6.921, 7.763, 23.606], [3.022, 1.04, 19.166], [5.546, 4.263, 22.132], [0.298, 4.265, 22.13], [8.214, 6.012, 23.23], [0.522, 4.273, 20.022], [7.002, 2.44, 19.534], [6.006, 9.459, 17.876], [1.855, 5.839, 19.485], [3.008, 4.038, 19.336], [4.111, 4.262, 23.656], [5.546, 0.761, 22.133], [9.359, 0.764, 23.658], [0.384, 2.471, 18.108], [1.707, 9.513, 21.648], [8.706, 9.51, 18.019], [9.362, 4.264, 23.656], [3.393, 6.272, 18.267], [0.912, 7.779, 19.757], [9.678, 2.516, 21.84], [0.749, 9.958, 17.993], [8.625, 6.082, 17.837], [8.212, 9.511, 23.231], [9.682, 9.517, 21.842], [4.429, 2.511, 21.842], [7.208, 9.424, 19.54], [3.072, 0.26, 16.387], [6.956, 6.014, 21.647], [9.68, 6.014, 21.836], [0.606, 5.759, 17.969], [4.539, 4.374, 18.038], [5.816, 7.704, 19.894], [9.696, 4.236, 17.96], [8.211, 2.514, 23.233], [4.431, 9.51, 21.84], [6.957, 9.508, 21.649], [6.921, 4.266, 23.603], [1.67, 7.762, 23.599], [4.587, 0.451, 17.778], [1.707, 6.01, 21.644], [9.891, 7.685, 18.124], [0.065, 8.042, 16.379], [4.431, 6.011, 21.84], [0.295, 0.767, 22.132], [5.772, 0.681, 19.937], [3.504, 9.081, 18.543], [5.781, 4.287, 19.97], [1.95, 9.744, 19.527], [1.726, 2.52, 19.574], [9.362, 7.762, 23.652], [8.312, 0.755, 19.925], [0.298, 7.763, 22.128], [5.549, 7.761, 22.133], [2.962, 6.011, 23.228], [2.961, 2.513, 23.231], [4.111, 7.761, 23.656], [7.223, 5.996, 19.453], [2.962, 9.51, 23.23], [6.954, 2.512, 21.65], [6.918, 0.762, 23.603], [4.808, 7.709, 17.778], [7.857, 8.768, 15.226], [3.993, 9.649, 14.616], [5.929, 5.902, 17.794], [3.683, 1.918, 15.393], [5.277, 6.055, 14.1], [3.886, 3.709, 16.314], [1.985, 8.954, 14.416], [1.378, 5.86, 15.239], [4.044, 5.876, 10.699], [5.429, 0.992, 15.938], [6.798, 2.28, 16.39], [7.594, 3.119, 14.878], [6.364, 1.493, 13.013], [1.532, 9.403, 16.256]]}, "structure_after_r2SCAN": {"cell_angstrom": [10.5, 10.5, 29.0], "elements": "O O O Si O Si Si Si O O O O O O Si O Si Si O O O O O O Si O Si O O Si Si Si O Si O O O Si Si O O O O O O O O Si O O O Si O Si O O O O O O Si O Si O Si O Si O Si O Si O O O O O O O Hf O O O O O O Hf Hf Hf O Hf O Hf O O Hf O O O O O O O O O O Hf O O Hf O O O O Hf O Hf Hf O O O O Hf O Hf O O Hf O O O Hf Hf O O Hf Hf Hf Hf O Hf Hf O O Hf Rb Mg O Mg Rb O O Rb O O Mg O Rb Mg", "tags": "10100011111111100111100011000101010111110011101110101110000000100111000011211211212212221111122212121121122211221111222221211221111121222221222111111111111111", "positions_angstrom": [[6.049, 7.253, 11.458], [4.009, 0.845, 5.938], [1.373, 1.558, 11.965], [4.506, 9.771, 6.053], [3.148, 3.468, 6.406], [2.521, 4.906, 7.002], [2.911, 4.952, 9.912], [9.054, 2.96, 9.425], [5.078, 9.278, 12.805], [7.281, 4.563, 12.04], [9.91, 3.499, 15.76], [10.211, 9.013, 12.692], [10.132, 2.894, 10.626], [7.831, 6.759, 13.435], [2.704, 0.624, 12.033], [4.399, 2.02, 8.298], [7.486, 9.611, 6.245], [4.101, 2.281, 9.918], [2.157, 9.602, 11.788], [3.652, 0.965, 10.727], [7.558, 9.394, 12.223], [7.993, 0.663, 6.104], [10.472, 0.589, 6.488], [8.596, 8.468, 5.83], [6.079, 8.878, 11.662], [6.33, 5.148, 9.717], [9.773, 7.464, 6.386], [3.448, 8.718, 5.342], [9.188, 4.302, 8.516], [1.329, 8.637, 12.809], [3.411, 1.947, 7.001], [6.631, 3.925, 10.705], [0.634, 7.739, 5.497], [10.306, 1.836, 11.869], [2.069, 1.305, 7.659], [1.354, 7.019, 12.465], [9.557, 6.057, 11.386], [9.059, 9.538, 11.66], [8.496, 5.629, 12.614], [7.625, 2.848, 10.12], [2.666, 6.396, 6.294], [0.243, 10.16, 8.884], [8.996, 8.799, 10.215], [2.912, 3.357, 10.1], [9.425, 4.67, 13.54], [9.349, 5.873, 6.314], [5.902, 9.598, 10.148], [0.588, 6.504, 11.116], [0.82, 7.789, 10.148], [8.902, 1.745, 8.382], [5.292, 2.995, 10.815], [9.834, 4.478, 7.027], [1.434, 5.336, 10.401], [9.097, 3.315, 14.378], [9.368, 0.597, 11.41], [1.863, 9.152, 7.182], [10.144, 7.732, 7.963], [6.03, 9.548, 5.472], [9.42, 3.087, 6.222], [0.948, 4.583, 7.176], [9.185, 1.55, 6.782], [3.348, 5.159, 8.36], [5.48, 6.429, 10.206], [7.209, 9.273, 7.808], [2.166, 7.961, 6.068], [3.442, 0.91, 13.427], [10.291, 8.648, 9.27], [9.766, 2.2, 13.352], [1.078, 0.036, 7.544], [4.611, 9.432, 7.651], [5.838, 8.989, 8.606], [5.655, 7.423, 8.994], [8.244, 1.716, 17.448], [4.472, 7.77, 15.669], [1.688, 3.832, 23.283], [5.575, 2.107, 17.759], [8.415, 7.289, 19.476], [4.127, 0.323, 23.333], [9.66, 0.356, 18.154], [8.288, 3.716, 19.166], [1.723, 2.085, 21.326], [0.545, 0.371, 19.775], [1.687, 0.332, 23.279], [6.94, 7.326, 23.284], [3.056, 0.619, 18.916], [5.564, 3.826, 21.81], [0.316, 3.828, 21.807], [8.233, 5.575, 22.907], [0.527, 3.844, 19.689], [7.032, 2.02, 19.217], [6.058, 9.044, 17.575], [1.88, 5.419, 19.178], [3.007, 3.614, 19.001], [4.13, 3.825, 23.334], [5.564, 0.324, 21.811], [9.377, 0.328, 23.335], [0.41, 2.036, 17.787], [1.725, 9.076, 21.325], [8.747, 9.086, 17.72], [9.38, 3.827, 23.333], [3.444, 5.878, 18.025], [0.938, 7.358, 19.444], [9.696, 2.08, 21.517], [0.774, 9.554, 17.713], [8.668, 5.66, 17.561], [8.231, 9.075, 22.909], [9.701, 9.08, 21.52], [4.448, 2.075, 21.52], [7.256, 8.998, 19.232], [3.101, -0.04, 16.199], [6.974, 5.577, 21.324], [9.699, 5.577, 21.514], [0.659, 5.357, 17.656], [4.578, 4.005, 17.775], [5.854, 7.284, 19.584], [9.752, 3.844, 17.722], [8.23, 2.077, 22.91], [4.449, 9.074, 21.517], [6.976, 9.071, 21.326], [6.939, 3.829, 23.28], [1.689, 7.326, 23.277], [4.648, 0.059, 17.543], [1.725, 5.574, 21.321], [9.941, 7.267, 17.806], [0.163, 7.642, 16.093], [4.45, 5.574, 21.517], [0.313, 0.33, 21.81], [5.793, 0.252, 19.607], [3.543, 8.684, 18.269], [5.8, 3.873, 19.649], [1.977, 9.33, 19.232], [1.749, 2.087, 19.255], [9.381, 7.325, 23.33], [8.338, 0.338, 19.624], [0.316, 7.326, 21.805], [5.568, 7.324, 21.81], [2.98, 5.574, 22.906], [2.979, 2.076, 22.908], [4.129, 7.324, 23.334], [7.26, 5.589, 19.14], [2.981, 9.073, 22.908], [6.973, 2.075, 21.327], [6.936, 0.325, 23.28], [4.834, 7.318, 17.496], [7.744, 8.75, 15.061], [4.049, 9.426, 14.475], [5.97, 5.516, 17.478], [3.698, 1.619, 15.211], [5.411, 5.649, 14.052], [3.96, 3.405, 16.023], [2.054, 8.823, 14.207], [1.464, 5.49, 14.943], [4.023, 5.85, 10.693], [5.466, 0.589, 15.652], [6.793, 1.932, 16.1], [7.567, 2.935, 14.67], [6.329, 1.352, 12.793], [1.6, 9.05, 16.031]]}, "run_times": ["melt and quench of 2 cells with the learned potential PET-MAD, 64 runs (158 atoms): 4,064 to 5,571 s each on 4 vCPUs (AMD EPYC).", "r²SCAN relaxation, 126 runs (158 atoms): 115 to 1,168 s each on 16 vCPUs (AMD EPYC, Intel Xeon).", "HSE06 single point, 4 runs (158 atoms): 514 to 966 s each on 16 vCPUs (AMD EPYC, Intel Xeon)."]}